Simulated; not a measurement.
{"formula": "AgCuNpCl6", "space_group": "P-31c", "property": "orbital make-up of the electronic states", "method": {"name": "r²SCAN+U+rVV10 (U = 3 eV on Cu), with Löwdin's projections of the states", "program": "our DFT code", "known_error": "In our tests on eleven compounds of Cr to Ni, VASP's U, which acts on other orbitals than our DFT code's, gave the d states 1 to 9 points more of the valence edge, in one made the lowest empty state another band's, and moved the d states' centre up by up to 0.4 eV and the anion's p down by up to 0.6 in the five where those were compared, while another choice of orbitals often changes a share by 10 to 60% of itself."}, "notes": ["Our DFT code projects the states on free atoms' orbitals, made orthogonal by Löwdin's method, and our own script averages over energy, so counts and shares are approximate.", "A shell's centre is the mean energy of the middle 80% of its filled states, over all its element's atoms, and its marks are the means around their 10% and 90% points. Its count includes its share of the bonds, so a formally empty shell has one too.", "Energies are from the valence-band top, and states are counted down to −12 eV, or −17 for Np 6d and Cl 3p. A shell may have gaps between its marks, so its centre is a mean and needn't be a level. Weight in a distant band can pull a mark far out, and the centre too.", "The U lowers the filled states of the shell that it acts on and raises the empty ones, so these figures depend on its size.", "In reality the 5f states of Np are much changed by spin–orbit coupling and by correlation, which are left out, so their figures are only a rough guide.", "The shares of the highest filled and the lowest empty state are means over any states that are degenerate with them. Those within 0.3 eV can differ, since a flatter band nearby can outweigh that state.", "The rest of the states lies in shells that aren't named, such as most elements' outer s, or in no orbital, as between the atoms. Most metals' empty p shells aren't projected on, so their neighbours' counts and shares take in part of that weight.", "The d shell of Np is wide enough to take in part of the neighbours' states, so its weight in the filled states can be too high.", "The remaining notes are on the crystal's structure and ground state.", "A partly filled 5f shell has several states in r²SCAN, and a calculation can end in one that is up to 0.1 eV per atom above the lowest, with another gap and another ranking of the magnetic orders.", "The ground state's moments on neptunium are the spins alone, without the orbital moments that spin–orbit coupling brings. The real moments on neptunium, and their order, may be quite different, or they may vanish.", "r²SCAN puts the filled 5f levels of neptunium too high and the empty ones too low, so the real gap may be much wider than r²SCAN's, as it was by 1.5 to 2 eV in our tests of three dioxides.", "r²SCAN+U+rVV10 can choose the wrong magnetic order, or give one to a crystal that really has none."], "caution": "The crystal's structure or ground state is in some doubt; see the notes after the results.", "structure": {"cell": {"a": 6.412, "c": 12.179}, "sites": [["Ag", "2b", 0, 0, 0], ["Cu", "2c", "1/3", "2/3", 0.25], ["Np", "2d", "2/3", "1/3", 0.25], ["Cl", "12i", 0.0102, 0.3504, 0.1274]], "relaxed_in": "r²SCAN+U+rVV10 (U = 3 eV on Cu)", "starting_structure": "a calculated one from the Alexandria database"}, "values": {"filled_shells": {"Ag 4d": {"electrons_per_atom": 9.9, "centre_eV": -2.35, "lower_mark_eV": -4.2, "upper_mark_eV": -1.2}, "Cu 3d": {"electrons_per_atom": 9.9, "centre_eV": -1.27, "lower_mark_eV": -3.3, "upper_mark_eV": -0.3}, "Np 6d": {"electrons_per_atom": 2.1, "centre_eV": null, "lower_mark_eV": null, "upper_mark_eV": -2.4}, "Np 5f": {"electrons_per_atom": 3.9, "centre_eV": -1.4, "lower_mark_eV": -3.2, "upper_mark_eV": -0.8}, "Cl 3p": {"electrons_per_atom": 5.4, "centre_eV": -3.41, "lower_mark_eV": -4.8, "upper_mark_eV": -1.5}}, "shares_within_0.3_eV_of_the_valence_band_top_percent": {"Cu 3d": 51, "Cl 3p": 33, "Ag 4d": 8, "Np 5f": 6, "Np 6d": 1, "the rest": 1}, "shares_within_0.3_eV_of_the_conduction_band_bottom_percent": {"Np 5f": 87, "Cl 3p": 10, "Cu 3d": 1, "the rest": 2}, "shares_of_the_highest_filled_state_percent": {"Cu 3d": 45, "Cl 3p": 37, "Ag 4d": 9, "Np 5f": 7, "Np 6d": 1, "the rest": 1}, "shares_of_the_lowest_empty_state_percent": {"Np 5f": 87, "Cl 3p": 8, "the rest": 4}, "other_spins_edge_below_the_valence_band_top_eV": 0.12, "other_spins_edge_above_the_conduction_band_bottom_eV": 0.55, "top_and_bottom_have_opposite_spins": false}, "ground_state": {"method": "r²SCAN+U+rVV10", "program": "our DFT code", "energy_above_hull_meV_per_atom": 16, "magnetic_order": "ferromagnetic", "kind_of_order_is_decided_in_this_method": false}, "notes_on_the_results": {"notes": ["Part of Np 6d lies far down, among the s bands, which pull its lower mark down to −15.6 eV, and can pull its centre too, which comes out at −6.22 eV, so neither is given as a value.", "The remaining notes are on the crystal's structure and ground state.", "The magnetic order is undecided, since the lowest states are too close to rank with confidence."]}, "run_times": {"this_property": ["Our DFT code, r²SCAN+U+rVV10 single point with density of states (18 atoms, 108 k-points, 500-point k-mesh for the density of states, spin-polarised): 79 s on 16 vCPUs (Intel Xeon)."]}}